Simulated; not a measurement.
{"material": "amorphous Si₀.₅Ti₀.₅O₁.₂₂N₀.₅₂ on InGaP₂", "family": "amorphous insulators on silicon, germanium and other cubic channels", "design": {"channel": "InGaP2", "host": "Ti", "guest": "Si", "share": 0.5, "nitrogen": 0.3}, "what": "band alignment of amorphous Si₀.₅Ti₀.₅O₁.₂₂N₀.₅₂ and InGaP₂(001), as the mean of 10 stacks", "method": "A stack is periodic, with two abrupt interfaces on InGaP₂(001), and has no native oxide, interlayer, hydrogen or fixed charge. Both of the channel's faces end in Ga and In. The insulator has just enough extra anions to take the electrons of the faces' cut bonds. The channel is an unstrained, ordered cell of eight atoms, and not a random alloy. The insulator was melted and quenched between the faces by the learned potential PET-MAD, with every mass set to 25 u, under restraints that keep the channel whole, its back bonds free of anions, the anions apart and the film unpolarised. Then r²SCAN relaxed it for up to about eight steps at one k-point, with the channel's inner planes held, and lined up the two sides by the potentials at their atoms. The insulator's edges are medians over 6 cells of the glass alone, which PET-MAD quenched and r²SCAN relaxed. They are from PBE0 with 1/ε∞ of exact exchange, in one snapshot of PET-MAD's zero-point and 300 K vibrations. The channel's edges are HSE06's at r²SCAN's lattice, with the valence edge raised as spin–orbit coupling raises r²SCAN's. The code is our DFT code, but for the channel's lattice and spin–orbit shift and the glass's ε∞, which are VASP's. The optical permittivity is from r²SCAN in VASP.", "check_against_measurements": {"summary": "This method failed its check, against internal photoemission from one group on 12 channels and photoemission from seven groups on silicon. Between channels, a change in the insulator's conduction edge over the channel's valence edge was 0.68 eV off (root mean square), where 0.5 was allowed and predicting no change gives 0.70. A change of insulator was 0.69 eV off for electrons, against 0.64, and 0.87 for holes, against 0.92. Without silica, both were about twice as far off as predicting no change. Against internal photoemission, the conduction edges of insulators other than silica lay 0.5 eV too low on silicon, on average, and 0.5 eV too high on germanium. Barriers for holes were 0.7 eV too high on average, and Al₂O₃'s and HfO₂'s on silicon 0.9 to 2.3 eV too high. Nine of the alloy channels weren't compared, SiGe among them. The channel's gap, which the barrier for electrons subtracts, is unchecked, as are the density, the permittivity and the bonds.", "properties": {}}, "caveats": ["The potential feels no long-range field, and it sets where the ions near the interface end up, and so the interface's dipole. Melting eight pairs again in r²SCAN moved their mean barriers by up to 0.7 eV, and the standard errors leave that out.", "A stack has a gap if r²SCAN gives it over 0.3 eV at its one k-point. The others are averaged in, and the mean is unsound if they are the majority.", "By our own rule, a cell is partly crystallised if its cations' strongest Bragg peak is over half a perfect crystal's. Glassy ones have 0.15 to 0.4 of it, and some lie between.", "The hybrid's gaps of these glasses can miss those of real films by about 2 eV either way. Silica's is 9.9 eV against a measured 8.9 (Afanas'ev and Stesmans, 2000)."], "percent_of_stacks_with_a_gap": 100.0, "channel_gap_ev": 1.741, "values": {"electron_barrier_ev": 1.148, "hole_barrier_ev": 1.683, "insulator_gap_ev": 4.572, "density_g_cm3": 2.801, "optical_permittivity": 3.777}, "standard_errors_of_sampling": {"electron_barrier_ev": 0.155, "hole_barrier_ev": 0.107, "insulator_gap_ev": 0.128, "density_g_cm3": 0.069, "optical_permittivity": 0.097}, "standard_deviation_between_stacks_ev": 0.283, "with_the_glass_edges_from": {"r2scan": {"electron_barrier_ev": 0.268, "hole_barrier_ev": 0.772}, "hse06": {"electron_barrier_ev": 0.757, "hole_barrier_ev": 1.328}, "dielectric_dependent_pbe0_at_rest": {"electron_barrier_ev": 1.16, "hole_barrier_ev": 1.783}}, "partly_crystallised_but_counted_with_the_rest": {"stacks": "0 of 10", "cells_of_the_glass": "0 of 6"}, "definitions": "The barrier for holes is the channel's valence edge less the insulator's, and that for electrons is the insulator's conduction edge less the channel's. By our own rule, the glass's valence edge passes over one filled level for every 20 anions, which in oxides usually puts it 0.2 to 0.7 eV under the highest, and with nitrogen can put it further. Its conduction edge passes over up to as many empty levels that are spread over fewer than ten atoms.", "run_times": ["r²SCAN and HSE06 on the channel's crystal in our DFT code (8 atoms): 85 s on 16 vCPUs (Intel Xeon).", "melt, quench and vibrations of the glass with PET-MAD, 6 runs (115 atoms): 1,496 to 3,101 s each on 4 vCPUs (AMD EPYC).", "r²SCAN relaxation of the glass in our DFT code, 6 runs (115 atoms): 349 to 1,073 s each on 16 vCPUs (Intel Xeon).", "levels of the glass in our DFT code, once with HSE06 and twice with dielectric-dependent PBE0, 6 runs (115 atoms): 582 to 804 s each on 16 vCPUs (Intel Xeon).", "melt and quench of the insulator on the channel with PET-MAD, 10 runs (241 atoms): 625 to 1,534 s each on 16 vCPUs (AMD EPYC, Intel Xeon).", "r²SCAN relaxation of the stack in our DFT code, 10 runs (241 atoms): 265 to 491 s each on 16 vCPUs (Intel Xeon)."]}